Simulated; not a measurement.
{"title": "I₂ breaking the Si–Si chain bond of (*Si)(*SiH)SiI₂, on Si(110), with one H on each top Si atom (after 1 HI)", "sort": "cleavage of a chain bond", "process": "chemical etching, by neutral molecules or atoms in a vacuum, with no ions, light or solvent", "equation": "(*Si)(*SiH)SiI₂ + I₂(g) → (*Si)SiI₃ + *SiHI", "notation": "A star marks an atom that is bound to the rest of the solid, a dot a dangling bond, and (g) one molecule or atom in the gas.", "surface": "Si(110), with one H on each top Si atom. On the reacting Si atom, I took the place of H. The surface had already been through (*Si)(*SiH)₂SiI + HI(g) → (*Si)(*SiH)SiI₂ + *SiH₂. Each earlier step gave the lowest such product that a search found, whatever its barrier.", "molecules": ["I₂, iodine"], "series": [{"series": "A molecule breaks one of a surface atom's bonds (the proton's relay: none; the surface: Si(110), with one H on each top Si atom; the site: 1; the bond: to *SiH (a chain bond); the atom's end groups: I₂; the atom's bonds to the solid: 2; the earlier steps: 1 × HI)", "what_changes": "the etchant", "here": "I₂"}, {"series": "A molecule breaks one of a surface atom's bonds (the etchant: I₂; the proton's relay: none; the surface: Si(110), with one H on each top Si atom; the site: 1; the atom's end groups: I₂; the atom's bonds to the solid: 2; the earlier steps: 1 × HI; the kind of bond: one to the solid)", "what_changes": "the bond", "here": "to *SiH (a chain bond)"}, {"series": "A molecule breaks one of a surface atom's bonds (the etchant: I₂; the proton's relay: none; the atom's end groups: I₂; the atom's bonds to the solid: 2; the earlier steps: 1 × HI; the kind of bond: one to the solid)", "what_changes": "the surface and its site, and where an atom has unlike bonds the one that breaks", "here": "Si(110), with one H on each top Si atom; site 1; (*Si)(*SiH)SiI₂; bond to *SiH (a chain bond)"}, {"series": "A molecule breaks one of a surface atom's bonds (the etchant: I₂; the proton's relay: none; the surface: Si(110), with one H on each top Si atom; the site: 1; the atom's end groups at first: I; the kind of bond: one to the solid; the earlier steps' gas: HI)", "what_changes": "the number of earlier steps on that atom, and where an atom has unlike bonds the one that breaks", "here": "1, (*Si)(*SiH)SiI₂, bond to *SiH (a chain bond)"}, {"series": "A molecule breaks one of a surface atom's bonds (the etchant: X₂; the proton's relay: none; the surface: Si(110), with one H on each top Si atom; the site: 1; the bond: to *SiH (a chain bond); the atom's end groups: X₂; the atom's bonds to the solid: 2; the earlier steps: 1 × HX)", "what_changes": "the halogen X", "here": "I"}], "method": {"slab": "The slab was cut from the bulk crystal, with 5 atomic layers and an H-capped back. The lowest layer and its H are held. For this record DFT relaxed all but the 24 held atoms of the slab's 86 (Si₆₀H₂₄I₂), in a periodic cell of 11.53 by 10.87 Å at 90° (1.25 nm²) that is 27.5 Å high. The cell's sides and the held atoms' places were set beforehand, with our DFT code, another plane-wave PAW code.", "dft": "Plane-wave PAW DFT in VASP 6.6.1, with a cutoff of 500 eV, a 2×2 mesh of k-points shifted from Γ by 0.5 and 0.5 of a step, Gaussian smearing of 0.01 eV and a dipole correction. Each gas is one molecule in a box, at the same cutoff. The PAW datasets are VASP's H_GW, I and Si, whose projectors are applied in real space on slabs. Structures were converged on r²SCAN+rVV10's own forces, to 0.03 eV/Å unless a doubt says otherwise, by our optimiser, in which a learned potential only chooses the next point. Each energy is then a single point from a fresh start, with its total moment held at a whole number. Where a closed shell on a slab had orbitals that polarise easily, or a narrow gap, a start with opposed moments was tried too, and a triplet if that won, if the gap was narrow or, in r²SCAN+rVV10, if one atom had filled and empty levels close together. A molecule with a small gap was tried at other total moments. Other methods began from r²SCAN+rVV10's moments, and on a slab kept an open shell's total. The lowest state is given, and that search can miss a lower one. The values in HSE06-D3(BJ), rev-vdW-DF2 and RPBE are such single points on r²SCAN+rVV10's structures, and not those methods' own minima or saddles. RPBE has no dispersion term, so can put a state that dispersion binds, as it does a large adsorbed molecule, far too high. Short launches in RPBE start each run, seed its spins, and print the charges of r²SCAN+rVV10's orbitals, which they then hold still. Their energies and forces, of which VASP can warn, aren't used. HSE06's exact exchange is on VASP's coarser grid (PRECFOCK = Fast), which by an estimate puts about 1% of such cases off by 0.02 to 0.05 eV, or over 10% of a small value.", "search": "Paths were searched with the potential PET-MAD (PET-MAD-S 1.6, learned from r²SCAN without spin), with D3(BJ) added. From 1 choice of reacting atoms it relaxed 80 poses with the bonds half made, tried to climb from 16 of them to saddles, and drove the bonds from 26 other starts, and found 0 paths. A path, or another reaction altogether, may exist. Beside those counts, a second search from 40 new starts, with another learned potential, offered DFT no further path. Paths that begin after some other reaction were refused. That was so for 14 of the first search's tries, so another reaction may come first. Products with no other broken bond were also sought from every side of the bond. A further try sought open lines along which to lead the etchant to the bond, but none looked promising in PET-MAD, so DFT followed none.", "zero_point_terms": "They are harmonic, from the vibrations of 11 atoms at and around the reacting bonds, with all the others held. DFT's are from central differences of 0.03 Å, which soften the turning of an X–H, so that a free H₂'s or HF's reads up to about 200i cm⁻¹. "}, "known_errors": ["Where 17 saddles from the same search were set against experiments, mostly for small molecules on silicon and metals, r²SCAN+rVV10's energy from the gas was off by 0.38 eV on average (70% of their mean size), and too low in 16. Against seven measured activation energies of eliminations from silanes, halodisilanes and germanes in the gas, r²SCAN+rVV10 with zero-point terms was off by 0.18 eV on average (8%), and missed our mark on the changes between like reactions (0.28 eV off, or about 100% of their mean size). On those molecules ωB97M-V (7%) and CCSD(T) (5%) met our marks. The highest step of one atom's removal didn't predict the measured activation energies of eight whole etches of Si and SiO₂, and missed our mark. Three of those, all by halogens or their atoms, had a stage for which no path to a stable product was found, and the other five were off by 0.8 eV on average (about 80%). These checks, and any counts of repeated searches, are from calculations in our DFT code, another code. The quickest 26 of 28 steps that were searched afresh in both codes had the same sort of outcome, though in one a search found only a part of the path. Their r²SCAN+rVV10 barriers and other energies differed by a mean 0.018 eV (under 2%), and by at most 0.05 eV but for two reaction energies (0.13 and 0.28 eV), whose searches probably found different products. The other 2 weren't compared.", "In a random 44 steps with a whole barrier, a harder search from another seed moved that by a mean 0.04 eV (3%), and lowered no highest saddle by over 0.05 eV, but in two it found only a barrier 0.3 or 0.5 eV (5 or 48%) higher. Of eight with a partial or stray path, it lowered one by 1.05 eV (75% of those barriers' mean). Of 11 with no barrier, it gave a saddle in one. ", "Energies are electronic ones, extrapolated to no smearing, with no zero-point, thermal or entropy terms and no spin–orbit coupling. They hold for this slab and coverage, and the slab's size wasn't varied for this case.", "A surface that earlier steps prepared may not be in its lowest form. ", "An earlier step can leave the site far uphill, by up to 4 eV on diamond and SiC and about 1 eV on H-ended (110) faces of Si and Ge. The next step can relieve that strain, which may then be half or more of its reaction energy."], "doubts": ["In this step both of the molecule's halves form new bonds. A step in which one atom is taken and the rest escapes as a radical wasn't searched, and may be easier.", "Some of these results are doubtful; see the notes after them."], "reacting_bonds": {"mechanism_searched": "The reacting Si atom gains I, and the Si atom from which it parts gains I.", "where_the_product's_search_began": "directly", "bonds_to_form": ["Si49–I87", "Si56–I88"], "bonds_to_break": ["I87–I88", "Si49–Si56"]}, "outcome": "No path for this step was found, so the barrier is unknown. The search ended thus: “The search with the potential found no path.” The product is the lowest that a separate search with the potential found, relaxed by DFT. But a freer search for the etchant's first reaction there, which has a record of its own, did find a path on which this bond parts.", "values": [{"quantity": "barrier", "definition": "No path was found.", "eV": null}, {"quantity": "reaction energy, with further reactions", "definition": "The energy of the surface after the step less that of the reactants apart. It's negative where the step releases energy. It isn't that of the equation as written, since other bonds have changed too (in the surface after the step, Si49–H86 formed, and Si46–Si49 and Si58–H86 parted).", "eV": {"r²SCAN+rVV10": -2.76, "HSE06-D3(BJ)": -2.64, "rev-vdW-DF2": -2.56, "RPBE": -2.55}}], "states": {"about": "All of these are r²SCAN+rVV10's, unless a key names another method. An atom's number is its place in the cell, and a bonded neighbour is any atom within about 1.3 times the sum of the covalent radii, which at a saddle can be a mere contact. Energies count from the surface before the step, with any arriving gas far away. Stiff vibrations are the harmonic ones above 1300 cm⁻¹, of the atoms around the reacting bonds alone. A slab's gap and edges are those of the whole thin slab at its k-points, surface states and underside included, so they aren't the material's own. Those points omit Γ, so they can overstate even the slab's gap, and serve only to compare states. Where a molecule has no bound empty level, its LUMO is a state of its box. The dipole is the whole cell's, and is positive where its positive end is on top. Bader's charges are left out where their basins were doubtful, and on a slab with covalent bonds between like atoms, where their signs can mislead. Hirshfeld's are on another scale, and are usually several times smaller. ", "in_order": [{"state": "the surface before the step", "is": "a minimum", "lengths_Å": {"Si49–Si56": 2.37}, "stiff_vibrations_per_cm": [2166, 2222], "bonded_neighbours_Å": {"Si49": "Si56 2.37, Si46 2.54, I85 2.53, I84 2.60", "Si56": "H79 1.49, Si53 2.35, Si49 2.37, Si38 2.39"}, "hirshfeld_charges_e": {"Si49": 0.14, "Si56": 0.07}, "gap_eV": {"r²SCAN+rVV10": 1.76, "HSE06-D3(BJ)": 2.21}, "band_edges_from_the_vacuum_eV": {"r²SCAN+rVV10": {"highest_filled": -5.56, "lowest_empty": -3.8}, "HSE06-D3(BJ)": {"highest_filled": -5.83, "lowest_empty": -3.62}}, "dipole_e_Å": -0.21}, {"state": "the arriving gas", "is": "a molecule of I₂", "lengths_Å": {"I87–I88": 2.67}, "bonded_neighbours_Å": {"I87": "I88 2.67", "I88": "I87 2.67"}, "hirshfeld_charges_e": {"I87": 0.0, "I88": 0.0}, "homo_lumo_gap_eV": {"r²SCAN+rVV10": 2.16, "HSE06-D3(BJ)": 2.98}}, {"state": "the surface after the step", "is": "a minimum", "energy_eV": -2.76, "lengths_Å": {"Si49–I87": 2.44, "Si56–I88": 2.47, "I87–I88": 4.63, "Si49–Si56": 5.46}, "stiff_vibrations_per_cm": [2150, 2180], "bonded_neighbours_Å": {"Si49": "H86 1.47, I84 2.43, I85 2.44, I87 2.44", "Si56": "H79 1.48, Si53 2.32, Si38 2.37, I88 2.47", "I87": "Si49 2.44", "I88": "Si56 2.47"}, "hirshfeld_charges_e": {"Si49": 0.21, "Si56": 0.11, "I87": -0.01, "I88": -0.01}, "gap_eV": {"r²SCAN+rVV10": 1.86, "HSE06-D3(BJ)": 2.29}, "band_edges_from_the_vacuum_eV": {"r²SCAN+rVV10": {"highest_filled": -5.49, "lowest_empty": -3.63}, "HSE06-D3(BJ)": {"highest_filled": -5.77, "lowest_empty": -3.48}}, "dipole_e_Å": -0.12, "other_bonds_since_the_reactants": "Si46–Si58 and Si49–H86 formed, and Si46–Si49 and Si58–H86 parted"}]}, "structures": {"about": "Positions in Å of the reacting groups and the atoms that hold them, with the vacuum along +z. The minima and saddles are r²SCAN+rVV10's. The slab is periodic in its plane, so two bonded atoms may be printed a cell apart.", "the surface before the step": "Si38 3.88 6.74 13.01; Si46 5.70 2.67 13.25; Si49 5.26 3.72 15.53; Si53 1.77 4.14 14.78; Si56 3.72 5.44 15.01; H79 3.58 6.37 16.17; I84 3.74 2.74 17.40; I85 7.08 3.76 17.28; H86 6.53 4.98 14.62", "the surface after the step": "Si38 3.77 6.78 13.02; Si46 6.03 2.94 13.03; Si49 7.28 3.15 18.22; Si53 1.62 4.07 14.89; Si56 3.55 5.35 14.89; H79 4.61 4.31 14.87; I84 5.17 2.81 19.37; I85 8.94 1.53 18.94; H86 7.03 2.95 16.78; I87 8.12 5.42 18.52; I88 3.84 6.44 17.09"}, "notes_on_the_results": {"doubts": ["By the surface after the step, Si49–H86 formed, and Si46–Si49 and Si58–H86 parted too. The equation doesn't show that, and the energies include it."]}, "run_times": ["search for the lowest product with the learned potential PET-MAD and D3(BJ), 2 runs (86 to 88 atoms): 200 to 281 s each on 16 vCPUs (AMD EPYC, Intel Xeon).", "relaxations with the learned potential PET-MAD and D3(BJ) (86 atoms): 170 s on 8 vCPUs (AMD EPYC).", "search for the step's paths with the learned potential PET-MAD and D3(BJ), 2 runs (88 atoms): 2,467 to 4,096 s each on 16 vCPUs (AMD EPYC).", "starts for a second search with the learned potential PET-MAD and D3(BJ), 2 runs (88 atoms): 228 to 379 s each on 8 vCPUs (AMD EPYC).", "searches for saddles and their ends with a learned potential, and not DFT, 2 runs (88 atoms): 16 to 269 s each on one shared H100.", "single points on a second search's paths with the learned potential PET-MAD and D3(BJ) (88 atoms): 28 s on 4 vCPUs (AMD EPYC).", "single points of a molecule or a capped cluster in HSE06-D3(BJ), ωB97M-V, r²SCAN+rVV10, in a triple-zeta basis, in PySCF, 2 runs (2 to 22 atoms): 21 to 268 s each on 8 vCPUs (AMD EPYC).", "single points of a molecule or a capped cluster in HSE06-D3(BJ), ωB97M-V, r²SCAN+rVV10, in a triple-zeta basis, in PySCF, 2 runs (24 atoms): 395 to 500 s each on 16 vCPUs (Intel Xeon).", "search for open lines to the bond with the learned potential PET-MAD and D3(BJ) (88 atoms): 819 s on 16 vCPUs (AMD EPYC).", "search for an intact product with the learned potential PET-MAD and D3(BJ) (88 atoms): 691 s on 16 vCPUs (AMD EPYC)."]}